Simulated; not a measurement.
{"formula": "LaTi4S8", "space_group": "R-3m", "property": "band gap", "method": {"name": "HSE06, without phonons or spin–orbit coupling", "program": "dft", "known_error": "In our tests HSE06 left no gap in two magnets that are measured to have one of about 1 eV or more."}, "notes": ["The calculation keeps the crystal's symmetry, so it could miss a gap that needs orbitals or charges to order, or atoms to pair."], "caution": "Some of these results are doubtful; see the notes after them.", "structure": {"cell": {"a": 6.908, "c": 20.499}, "sites": [["La", "3a", 0, 0, 0], ["Ti", "3b", 0, 0, 0.5], ["Ti", "9d", 0.5, 0, 0.5], ["S", "6c", 0, 0, 0.2346], ["S", "18h", 0.1635, 0.8365, 0.5702]], "relaxed_in": "r²SCAN", "starting_structure": "a calculated one from the Alexandria database"}, "values": {"band_gap_eV": 0.0, "sizes_of_the_largest_moments_within_atomic_spheres_μB": {"Ti": 0.62}}, "ground_state": {"method": "r²SCAN", "program": "dft", "energy_above_hull_meV_per_atom": 13, "band_gap_eV": 0.0, "magnetic_order": "ferromagnetic", "kind_of_order_is_decided_in_this_method": false}, "notes_on_the_results": {"notes": ["It isn't counted as a half-metal in HSE06: the majority spin has a gap of 0.52 eV, but the Fermi level lies at or beyond its lower edge.", "HSE06's run for the gap ends with other moments than the ground state's: the net moment per formula unit goes from 0.21 to 2.94 μB and the moment on one Ti goes from 0.06 to 0.62 μB.", "The remaining notes are on the crystal's structure and ground state.", "The magnetic order is undecided, since the lowest states are too close to rank with confidence. DFT often gives a metal weak moments that the real one lacks, so this one's may not be real."]}, "run_times": {"this_property": ["HSE06 single point with band energies (13 atoms, 4×4×4 k-mesh, bands at 3 k-points, spin-polarised): 8.2 min on 16 vCPUs (AMD EPYC).", "HSE06 single point with band energies (13 atoms, 4×4×4 k-mesh, bands at 3 k-points, spin-polarised): 3.2 min on 32 vCPUs (AMD EPYC).", "PBEsol+U single point, 2 runs (13 atoms, 16 k-points, spin-polarised): 8 to 10 s each on 4 vCPUs (AMD EPYC).", "PBEsol+U search for the lowest filling of the orbitals (13 atoms, 16 k-points, spin-polarised, light settings): 33 s on 4 vCPUs (AMD EPYC).", "Together these used 3.9 vCPU-hours."]}}